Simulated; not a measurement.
{"formula": "Ba(N3)2", "space_group": "P2_1/m", "property": "point defect", "of": {"defect": "Ba vacancy"}, "method": {"name": "r²SCAN supercell at one k-point, searched from several starting structures in PBEsol, corrected for its size, and set against HSE06's band edges", "program": "VASP 6.6.1, with our DFT code for the band edges and the permittivity, and pydefect 0.10.1 for the correction"}, "notes": ["Charges from +2 to −2 were calculated, in a supercell of 56 atoms whose images lie 10.3 Å apart. There, at one mean-value k-point, away from Γ, VASP relaxed eleven defect structures with PBEsol, and then, with r²SCAN, the best at each charge that the defect held. A relaxation stops, often at its first step in the second functional, once it is predicted to gain under 4 meV more in the first or 8 meV in the second, and that gain is counted. One that runs out of steps may have up to 50 meV left. The size correction (after Kumagai and Oba) uses a static permittivity of 5.3 to 8.1 by axis.", "Two or more of the vacancy's holes can bond the anions around it in many ways, and the search began from few of those. In our tests on cations' vacancies a wider one lowered some states by over 1 eV, and changed the stable charges of 25 of 38, mostly by adding a positive one low in the gap. So at the charges that hold that many holes the energy may be too high, and a stable charge or a level may be missing or wrong.", "The remaining notes are on the crystal's structure and ground state.", "r²SCAN makes azides too stable beside N₂. So an azide can seem stable though the real one would release energy by giving off N₂.", "The gap in r²SCAN is typically 20 to 30% too narrow, by our tests."], "caution": "Some of these results are doubtful; see the notes after them.", "structure": {"cell": {"a": 5.451, "b": 4.389, "c": 9.632, "beta": 99.26}, "sites": [["Ba", "2e", 0.1723, 0.25, 0.2174], ["N", "2e", 0.1384, 0.25, 0.9033], ["N", "2e", 0.3506, 0.25, 0.8923], ["N", "2e", 0.5613, 0.25, 0.8838], ["N", "2e", 0.709, 0.25, 0.3342], ["N", "2e", 0.7423, 0.25, 0.4576], ["N", "2e", 0.7752, 0.25, 0.5813]], "relaxed_in": "r²SCAN", "starting_structure": "a measured one from the Crystallography Open Database"}, "values": {"host_band_gap_eV": 5.09, "stable_charges": [0, -1, -2], "further_charges_may_be_stable": true, "transition_levels": [{"charges": "0/-1", "above_valence_band_eV": 0.08, "below_conduction_band_eV": 5.01, "kind": "probably a shallow acceptor"}, {"charges": "-1/-2", "above_valence_band_eV": 0.83, "below_conduction_band_eV": 4.26}], "formation_energy_with_fermi_level_at_valence_band_top_eV": {"0": 8.78, "-1": 8.86, "-2": 9.7}, "formation_energy_with_fermi_level_in_mid_gap_eV": 4.6, "growth_for_these_energies": {"chemical_potentials_from_elements_at_0_K_eV": {"Ba": -2.04}, "in_equilibrium_with": ["the phases into which the crystal would decompose, in its place", "solid BaN₂ from the Materials Project"]}, "unpaired_electrons": {"0": 0, "-1": 1, "-2": 0}}, "ground_state": {"method": "r²SCAN", "program": "our DFT code", "energy_above_hull_meV_per_atom": 65, "magnetic_order": "none"}, "notes_on_the_results": {"notes": ["Aligned by the mean electrostatic potential, HSE06's valence-band top lies 0.48 eV below r²SCAN's, and its conduction-band bottom 0.34 eV above r²SCAN's, whose gap is 4.27 eV with the supercell's settings. Unless it is said below, a deep level stays put while those edges move, so its depth changes by that edge's shift.", "At a charge of 0 and −1 the hole has a wide orbital made of the band's own states, so that hole's energy is counted from the valence-band top, and moves with it from r²SCAN to HSE06.", "At a charge of 0, its 10 nearest N (at first 2.89 to 3.43 Å away) move by 0.1 to 0.6 Å outwards. At a charge of −1, with one unpaired electron and 63% of the atoms' spin on eight N, its 10 nearest N (at first 2.89 to 3.43 Å away) move by 0.1 to 0.6 Å outwards. At a charge of −2, its 10 nearest N (at first 2.89 to 3.43 Å away) move by 0.1 to 0.7 Å outwards.", "By these energies the crystal can't form from N₂ at 1000 K and 1 bar (−1.03 eV for N), so, of the growths that its competing phases allow, the one that needs the least of that gas is taken, whether or not it is the best. These energies put the crystal 56 meV per atom above its competing phases of other formulas, so it is taken as level with them, which narrows the chemical potentials' range or fixes them.", "The following capture's numbers are only for information, and aren't settled, since a carrier has a wide orbital, which so small a cell confines. At a charge of −1 the defect can capture an electron from the conduction-band bottom, which frees 4.26 eV. The atoms then move, by 1.8 amu^½ Å in mass-weighted distance, and give 0.35 eV to phonons, so the emission peaks at 3.91 eV. Of that relaxation, 0.29 eV is the correction for the cell's size, mostly for the ions' polarisation beyond it. The motion and its forces are only those within the cell. They relax too little within the cell for the phonons' energy to be told from noise, but by a classical estimate the band is 0.32 eV wide at half its height at 300 K. As it came, that energy is 32 meV, for a Huang–Rhys factor of 11.0, which is only for information. The two states' parabolas cross 10.8 eV up, which is the classical barrier to capture without light. Any error in HSE06's gap passes into these energies.", "With the Fermi level less than 0.25 eV below the conduction-band bottom its energy is below zero, so it would form until it had pushed the Fermi level back. No growth is in equilibrium with so unstable a crystal. Its own atoms' chemical potentials are on average 0.06 eV higher than those that are used, and one element's may be many times that, which would shift the formation energies, but not the levels.", "The level (0/−1) is probably shallow, since nearly all of its depth is the correction for the cell's size. The size correction reaches 1.8 eV, so the energy at a charge of −2 is less sure. HSE06 often makes so wide a gap too narrow, by a few tenths of an eV or, in the widest, by over 2 eV, so levels may lie further from one edge or both than is given, and one just inside the true gap may be missed. The edges' error also passes into the formation energies of charged states, and of those with a shallow or localised carrier."], "on_the_method": {"known_error": "This sort of defect wasn't checked systematically, but donors' levels deeper than 0.1 eV were 0.4 eV from measured ones on average, and anion vacancies' 0.6 eV; formation energies were 0.5 eV off for Schottky and Frenkel pairs, nearly all in halides, and a like calculation of neutral oxygen vacancies was 0.8 eV off."}}, "run_times": {"this_property": ["Our DFT code, r²SCAN single point (14 atoms, 48 k-points): 8 s on 4 vCPUs (AMD EPYC).", "Our DFT code, HSE06 single point with band energies (14 atoms, 24 k-points, bands at 1 k-point): 43 s on 16 vCPUs (AMD EPYC).", "Our DFT code, r²SCAN single point with band energies (14 atoms, 105 k-points, bands at 4 k-points): 11 s on 4 vCPUs (AMD EPYC).", "Our DFT code, r²SCAN DFPT Γ-point phonons, permittivity and Born charges with their ground state (14 atoms, 48 k-points, further k-points of its own for the field's response): 17 s on 16 vCPUs (AMD EPYC).", "pydefect, finite-size charge corrections, 13 runs: 2 to 3 s each on 4 vCPUs, summing to 27 s.", "Its runs, timed or not, include those on the perfect crystal, and any on an element, but not those behind its hull of competing phases."]}}